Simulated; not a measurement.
{"formula": "BaY2O4", "space_group": "Fd-3m", "property": "lattice thermal conductivity", "of": {"temperature_K": 600}, "method": {"name": "the phonons' Boltzmann equation with three-phonon, four-phonon and isotope scattering, and wave-like tunnelling between branches, on forces from r²SCAN", "program": "The DFT code, phono3py 4.13 and FourPhonon 1.3, with our own scripts for the force constants", "known_error": "In our test of r²SCAN near 300 K on 7 crystals with such strongly damped phonons, it was typically a factor of 1.4 from the measured value, and mostly too low."}, "notes": ["The crystal is taken as perfectly ordered, and any mixing of its elements on one kind of site, as in a solid solution, would usually lower the conductivity, and greatly if their masses differ widely.", "The conductivity is a mean over directions, for the perfect lattice as it is at 0 K, whether or not that survives to this temperature.", "The force constants were fitted to the forces in 44 randomly displaced supercells, with Born charges found by perturbation theory with r²SCAN.", "The strongest bonds set the cubic forces' share, which says little of a loosely held atom.", "The carriers' medians are weighted by the heat that each mode carries, and that of the free path needn't be the product of the other two. These medians follow whichever modes still carry the heat, so more scattering can raise them.", "Branches are counted from the lowest at each wavevector.", "The phonons' mesh has 729 wavevectors, and a listed mode's share of the heat is that of all its equivalent wavevectors together. The modes nearest Γ also stand for the longer waves that the mesh misses, so their shares, and those of the lowest frequencies, depend on the mesh.", "Tunnelling between branches is in the conductivity, and is left out of the shares of the heat and of the medians.", "The grains' walls are taken to scatter every phonon.", "Wavevectors q are in the reciprocal axes of the conventional cell.", "The remaining notes are on the crystal's structure and ground state.", "The gap in r²SCAN is typically 20 to 30% too narrow, by our tests."], "caution": "Some of these results are doubtful; see the notes after them.", "values": {"conductivity_W_per_m_K": 4.4, "isotopically_pure_conductivity_W_per_m_K": 4.4, "conductivity_in_100_nm_grains_W_per_m_K": 3.3, "frequency_below_which_heat_is_carried_in_100_nm_grains_cm-1": {"50%": 66, "90%": 171}, "percent_of_heat_by_the_lowest_three_branches_in_100_nm_grains": 63, "lattice_thermal_diffusivity_mm2_per_s": 1.9, "isochoric_heat_capacity_MJ_per_m3_K": 2.25, "heat_carriers": {"median_free_path_nm": 28, "median_speed_km_per_s": 2.6, "median_lifetime_ps": 8.9, "percent_of_heat_capacity_that_carries_half_the_heat": 1.1}, "frequency_below_which_heat_is_carried_cm-1": {"50%": 55, "90%": 155}, "percent_of_heat_by_frequency_cm-1": {"0 to 25": 15, "25 to 50": 30, "50 to 75": 24, "75 to 100": 6, "100 to 125": 4, "125 to 150": 10, "150 to 175": 5, "175 to 200": 1, "200 to 225": 1, "over 225": 4}, "percent_of_heat_by_branch": {"1": 24, "2": 28, "3": 21, "4": 2, "5": 1, "6": 1, "7 to 42": 23}, "modes_that_carry_the_most_heat": [{"branch": 3, "at": "q = (1/9, 1/9, 1/9)", "equivalent_wavevectors": 8, "frequency_cm-1": 38, "speed_km_per_s": 5.7, "lifetime_ps": 23, "percent_of_heat": 6.6}, {"branch": 2, "at": "q = (1/9, 1/9, 1/9)", "equivalent_wavevectors": 8, "frequency_cm-1": 15, "speed_km_per_s": 2.3, "lifetime_ps": 86, "percent_of_heat": 4.0}, {"branch": 1, "at": "q = (1/9, 1/9, 1/9)", "equivalent_wavevectors": 8, "frequency_cm-1": 15, "speed_km_per_s": 2.3, "lifetime_ps": 86, "percent_of_heat": 4.0}, {"branch": 3, "at": "q = (2/9, 0, 0)", "equivalent_wavevectors": 6, "frequency_cm-1": 39, "speed_km_per_s": 5.1, "lifetime_ps": 24, "percent_of_heat": 4.0}, {"branch": 3, "at": "q = (1/3, 1/9, 1/9)", "equivalent_wavevectors": 24, "frequency_cm-1": 66, "speed_km_per_s": 4.8, "lifetime_ps": 8.9, "percent_of_heat": 3.9}, {"branch": 1, "at": "q = (1/3, 1/9, 1/9)", "equivalent_wavevectors": 24, "frequency_cm-1": 32, "speed_km_per_s": 3.0, "lifetime_ps": 17, "percent_of_heat": 2.9}, {"branch": 1, "at": "q = (2/9, 0, 0)", "equivalent_wavevectors": 6, "frequency_cm-1": 23, "speed_km_per_s": 3.0, "lifetime_ps": 53, "percent_of_heat": 2.9}, {"branch": 2, "at": "q = (2/9, 0, 0)", "equivalent_wavevectors": 6, "frequency_cm-1": 23, "speed_km_per_s": 3.0, "lifetime_ps": 53, "percent_of_heat": 2.9}], "heat_capacity_weighted_anharmonic_linewidth_percent_of_frequency": 4.7, "cubic_forces_at_classical_thermal_displacements_percent_of_harmonic": 22, "four_phonon_percent_of_heat_carrying_phonons_scattering": 6, "tunnelling_percent_of_conductivity": 13}, "structure": {"origin_choice": 2, "cell": {"a": 9.956}, "sites": [["Ba", "8a", 0.125, 0.125, 0.125], ["Y", "16d", 0.5, 0.5, 0.5], ["O", "32e", 0.2706, 0.2706, 0.2706]], "relaxed_in": "r²SCAN", "starting_structure": "a calculated one from the Open Quantum Materials Database"}, "ground_state": {"method": "r²SCAN", "program": "dft", "energy_above_hull_meV_per_atom": 31, "magnetic_order": "none"}, "notes_on_the_results": {"notes": ["The conductivity would be 6% higher without four-phonon scattering, and 1% lower in the relaxation-time approximation.", "Our own correction for the longest sound waves, which phono3py's mesh samples poorly, gives 10% of the conductivity.", "Tunnelling isn't calculated again for the mean values without four-phonon scattering, with one isotope of each element and in grains, but is held at 0.58 W/(m K).", "By the fitted force constants, the lowest optical mode at Γ is 110 cm⁻¹, with 90% of its kinetic energy on Y and 10% on O; and the lowest mode of the waves that double the cell, at L, is 54 cm⁻¹, moving the atoms mostly across the wavevector, with 48% of its kinetic energy on Y, 34% on Ba and 18% on O.", "At 600 K its phonons are strongly damped. Heat then also shifts their frequencies, which is left out, and can change the value by a third or more.", "A separate calculation of its harmonic spectrum, by frozen waves, found no imaginary mode at its own wavevectors.", "The remaining notes are on the crystal's structure and ground state.", "The crystal lies 31 meV per atom above another structure of this formula, one from the Materials Project in space group Pnma."]}, "run_times": {"this_property": ["Drawing of randomly displaced supercells: 1 s on 4 vCPUs (Intel Xeon).", "r²SCAN single point, 34 runs: from 14 s (56 atoms, 2 k-points) to 25 s (56 atoms, 4 k-points) on 4 vCPUs (AMD EPYC), summing to 11 min.", "r²SCAN single point, 14 runs: from 8 s (70 atoms, 4 k-points) to 22 s (70 atoms, 2×2×2 k-mesh) on 16 vCPUs (AMD EPYC), summing to 2.9 min.", "r²SCAN DFPT permittivity and Born charges with their ground state (14 atoms, 4×4×4 k-mesh, further k-points of its own for the field's response): 12 s on 16 vCPUs (AMD EPYC).", "phono3py and FourPhonon, phonon Boltzmann transport with three-phonon scattering and randomly sampled four-phonon processes, after a fit of force constants to given forces (14 atoms, 729 three-phonon q-points): 81 s on 16 vCPUs (AMD EPYC).", "Together these used 1.9 vCPU-hours."]}}